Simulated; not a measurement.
{"formula": "PdCr(NH3)4O4", "space_group": "I4_1/amd", "property": "electric field gradients and quadrupole couplings", "method": {"name": "r²SCAN+rVV10", "program": "dft", "known_error": "In our tests on 74 crystals, 83 quadrupole couplings of various elements lay typically 10% from the measured ones, and within 25% four times in five, though small ones can be far off."}, "notes": ["The gradients are for atoms at rest. Vzz is the tensor's principal value of largest size. A coupling is the size of eQVzz/h, for the isotope's tabulated quadrupole moment Q (Stone, IAEA, INDC(NDS)-0833, 2021). A site's number counts its element's sites in the structure's order.", "Our tests had no ²H, and no ¹⁴N in a molecule. Where water or a CH₃, NH₃ or NH₄ group turns, a measured coupling is an average, and can be far smaller.", "The remaining notes are on the crystal's structure and ground state.", "In a chromate or an alkali metal's vanadate, the gap in r²SCAN+rVV10 can be too wide, as four were by 15 to 23% in our tests."], "values": {"sites": {"Pd": {"Vzz_1e21_V_per_m2": null}, "Cr": {"Vzz_1e21_V_per_m2": 0.38, "asymmetry": 0.0, "isotope": "53Cr", "quadrupole_coupling_size_MHz": 1.37, "highest_NQR_line_MHz": 0.685}, "O": {"Vzz_1e21_V_per_m2": 3.12, "asymmetry": 0.08, "isotope": "17O", "quadrupole_coupling_size_MHz": 1.93, "highest_NQR_line_MHz": 0.579}, "N": {"Vzz_1e21_V_per_m2": -2.73, "asymmetry": 0.12, "Vzz_axis": "at 65° to the line to its nearest atom, an H", "isotope": "14N", "quadrupole_coupling_size_MHz": 1.35, "highest_NQR_line_MHz": 1.05}, "H1": {"Vzz_1e21_V_per_m2": 2.91, "asymmetry": 0.06, "isotope": "2H", "quadrupole_coupling_size_MHz": 0.201, "highest_NQR_line_MHz": 0.154}, "H2": {"Vzz_1e21_V_per_m2": 3.07, "asymmetry": 0.05, "isotope": "2H", "quadrupole_coupling_size_MHz": 0.212, "highest_NQR_line_MHz": 0.162}}}, "structure": {"origin_choice": 2, "cell": {"a": 7.256, "c": 15.15}, "sites": [["Pd", "4a", 0, 0.75, 0.125], ["Cr", "4b", 0, 0.25, 0.375], ["O", "16h", 0, 0.0646, 0.3127], ["N", "16h", 0, 0.031, 0.1265], ["H", "16h", 0, 0.0674, 0.1922], ["H", "32i", 0.1142, 0.0889, 0.0977]], "relaxed_in": "r²SCAN+rVV10", "starting_structure": "a measured one from the Crystallography Open Database"}, "ground_state": {"method": "r²SCAN+rVV10", "program": "dft", "energy_above_hull_meV_per_atom": 60, "magnetic_order": "none"}, "notes_on_the_results": {"notes": ["In 10²¹ V/m², Vzz comes out as −1.4 (asymmetry 0.00) at Pd. That isn't given as a value, since it's what is left of large parts that cancel, on which our codes have disagreed.", "Among the atoms of N, Vzz lies along 4 different directions.", "By Löwdin's projections, N's p orbital along the axis of Vzz holds 1.58 electrons, and the two across it 1.37 each on average. These counts move charge from anions to cations, so they compare only between sites with like neighbours, and to about 0.03 electron. In our tests such counts followed large changes of a gradient, but not always those of about 10%."]}, "run_times": {"this_property": ["r²SCAN+rVV10 single point with electric field gradients (44 atoms, 5×5×5 k-mesh): 14 s on 16 vCPUs (AMD EPYC).", "r²SCAN+rVV10 single point (44 atoms, 5×5×5 k-mesh): 17 s on 16 vCPUs (AMD EPYC).", "Together these used 8.3 vCPU-minutes."]}}